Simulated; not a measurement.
{"formula": "LiScNiPb", "space_group": "F-43m", "property": "refractive index and optical absorption", "method": {"name": "r²SCAN by independent particles, moved to HSE06's gap, without excitons, local fields, phonons or spin–orbit coupling", "program": "dft", "known_error": "In our tests on 54 crystals with direct gaps over 1.2 eV, it missed the refractive index measured below the gap by 3% on average, while Abbe numbers were about a quarter too high, and absorption near the edge was often only half the measured."}, "notes": ["The onsets share the error of HSE06's gap. In our tests on eight compounds of Cr, Fe, Co or Ni without moments, HSE06's gap was always wider than the measured one, by 0.5 to 2.3 eV, about as much as it lay above plain r²SCAN's.", "Coordinates of k are in the reciprocal axes of the conventional cell.", "The remaining notes are on the crystal's structure and ground state.", "Without spin–orbit coupling, the gap in r²SCAN of a compound of Pb, Bi or Po can be far wider than the real one, as it is in PbTe and Bi₂Te₃."], "caution": "Some of these results are doubtful; see the notes after them.", "structure": {"cell": {"a": 6.382}, "sites": [["Li", "4a", 0, 0, 0], ["Sc", "4c", 0.25, 0.25, 0.25], ["Ni", "4b", 0.5, 0.5, 0.5], ["Pb", "4d", 0.75, 0.75, 0.75]], "relaxed_in": "r²SCAN", "starting_structure": "a calculated one from the Open Quantum Materials Database"}, "values": {"refractive_index_at_long_wavelengths": 4.69, "electronic_permittivity": 22.0, "refractive_index_at_589_nm": 5.17, "abbe_number": null, "onset_of_direct_absorption_at_1_per_μm_eV": 1.06, "onset_above_band_gap_eV": 0.56, "onset_of_direct_absorption_at_10_per_μm_eV": 1.08, "direct_absorption_at_589_nm_per_μm": 56, "efficiency_of_an_ideal_solar_cell_0.5_μm_thick_by_direct_absorption_percent": 9.5}, "ground_state": {"method": "r²SCAN", "program": "dft", "energy_above_hull_meV_per_atom": 20, "magnetic_order": "none"}, "notes_on_the_results": {"notes": ["Every transition is moved up by 0.10 eV, which makes the least direct gap 1.06 eV, as in HSE06. The band gap in HSE06 is 0.50 eV, and without phonons nothing is absorbed between the two.", "The transition across r²SCAN's least direct gap, at a point near k = (0.25, 0.25, 0), is allowed: its Kane energy 2|p|²/m is 1.64 eV, as a mean over polarisations.", "Up to 8 eV, the mean ε₂, smoothed by 0.1 eV, has peaks of 26 at 2.2 eV, 23 at 3.9 eV, 18 at 4.7 eV and 9.1 at 5.8 eV.", "Light of 589 nm lies above the direct gap, so the index there is the real part of a complex one, which we haven't tested and which can change fast with the wavelength. The index doesn't rise from 656 nm to 486, where it is 5.00 and 3.34, so it has no Abbe number.", "Sunlight (AM1.5G) offers 66.8 mA/cm² above the band gap of 0.50 eV, of which a film 500 nm thick on a mirror, with no reflection at its front, absorbs 45.2 by direct transitions. With only the radiative loss of a perfect absorber with that gap, a film's efficiency would be 9.5%. With so indirect a gap a real film also absorbs with a phonon's help, as silicon does, and could be far more efficient."]}, "run_times": {"this_property": ["HSE06 single point with band energies, 2 runs (4 atoms, 6×6×6 k-mesh): 6 s (bands at 1 k-point) and 11 s (bands at 2 k-points) on 16 vCPUs.", "r²SCAN single point with independent-particle optics (4 atoms, 8×8×8 k-mesh, 48 bands, k·p interpolation between the k-points): 22 s on 4 vCPUs (Intel Xeon).", "r²SCAN single point with independent-particle optics (4 atoms, 8×8×8 k-mesh, 1 k-point for the optics, 17 empty bands): 11 s on 4 vCPUs (Intel Xeon).", "Together these used 6.7 vCPU-minutes."]}}